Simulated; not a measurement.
{"formula": "Cs2Re2S5", "space_group": "R-3c", "property": "refractive index and optical absorption", "method": {"name": "r²SCAN+rVV10 by independent particles, moved to HSE06's gap, without excitons, local fields, phonons or spin–orbit coupling", "program": "dft", "known_error": "In our tests on 54 crystals with direct gaps over 1.2 eV, it missed the refractive index measured below the gap by 3% on average, while Abbe numbers were about a quarter too high, and absorption near the edge was often only half the measured."}, "notes": ["If p, d or f levels of Re form a band edge, spin–orbit coupling mixes them, which can brighten a weak or forbidden transition, though not one that parity forbids.", "The onsets share the error of HSE06's gap. In our tests on 150 semiconductors to which it gave 1 to 4 eV, HSE06 missed the measured gap by 0.3 eV on average, and was up to about 1 eV too narrow in ionic ones.", "The remaining notes are on the crystal's structure and ground state.", "The gap in r²SCAN+rVV10 is typically 20 to 30% too narrow, by our tests."], "caution": "Some of these results are doubtful; see the notes after them.", "structure": {"cell": {"a": 13.795, "c": 28.191}, "sites": [["Cs", "36f", 0.0274, 0.2085, 0.1784], ["Re", "36f", 0.0115, 0.1145, 0.5377], ["S", "6a", 0, 0, 0.25], ["S", "12c", 0, 0, 0.104], ["S", "36f", 0.0213, 0.212, 0.4651], ["S", "36f", 0.0174, 0.2505, 0.5953]], "relaxed_in": "r²SCAN+rVV10", "starting_structure": "a measured one from the Crystallography Open Database"}, "values": {"refractive_index_at_long_wavelengths": 2.48, "electronic_permittivity": 6.13, "refractive_index_at_589_nm": 2.71, "refractive_index_at_589_nm_by_polarisation": {"across c": 2.74, "along c": 2.66}, "birefringence_at_long_wavelengths": 0.031, "birefringence_at_589_nm": 0.079, "abbe_number": null, "onset_of_direct_absorption_at_1_per_μm_eV": 1.9, "onset_above_band_gap_eV": 0.11, "onset_of_direct_absorption_at_10_per_μm_eV": 2.58, "direct_absorption_at_589_nm_per_μm": 0.88, "efficiency_of_an_ideal_solar_cell_0.5_μm_thick_by_direct_absorption_percent": 19.4}, "ground_state": {"method": "r²SCAN+rVV10", "program": "dft", "energy_above_hull_meV_per_atom": 16, "magnetic_order": "none"}, "notes_on_the_results": {"notes": ["Every transition is moved up by 0.62 eV, which makes the least direct gap 1.80 eV, as in HSE06. That is also its band gap, to within 0.02 eV.", "The transition across r²SCAN+rVV10's least direct gap, at Γ, is forbidden or nearly so: its Kane energy 2|p|²/m is under 0.01 eV. The first transition at that point whose mean Kane energy is 1 eV or more lies 1.29 eV higher.", "The polarisations' onsets lie close together: their spread, from where one reaches 1 per μm to where all do, is 0.07 eV.", "Up to 9 eV, the mean ε₂, smoothed by 0.1 eV, has peaks of 0.40 at 2.0 eV, 8.1 at 4.0 eV, 7.2 at 5.6 eV and 7.1 at 6.9 eV.", "Light of 589 nm lies above the direct gap, so the index there is the real part of a complex one, which we haven't tested and which can change fast with the wavelength. The mean index rises by 0.4131 from 656 to 486 nm, for an Abbe number of 4.2, which doesn't count, since the crystal absorbs at or near those wavelengths.", "Sunlight (AM1.5G) offers 19.9 mA/cm² above the band gap of 1.79 eV, of which a film 500 nm thick on a mirror, with no reflection at its front, absorbs 14.2. With only the radiative loss of a perfect absorber with that gap, a film's efficiency would be 19.4%.", "Spin–orbit coupling, which is left out, narrows the least direct gap by 0.11 eV, and may move the onsets by as much.", "The remaining notes are on the crystal's structure and ground state.", "The crystal's relaxation moved far from the starting structure."]}, "run_times": {"this_property": ["HSE06 single point with band energies (54 atoms, 4 k-points, bands at 2 k-points): 31 s on 32 vCPUs (AMD EPYC).", "r²SCAN+rVV10 single point with independent-particle optics (54 atoms, 16 k-points, 332 empty bands, k·p interpolation between the k-points): 43 min on 16 vCPUs (AMD EPYC).", "r²SCAN+rVV10 single point with independent-particle optics (54 atoms, 16 k-points, 1 k-point for the optics, 143 empty bands): 9 s on one H100 GPU.", "Together these used 12 vCPU-hours and 9 s of an H100."]}}